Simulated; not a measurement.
{"formula": "YAg6O8Cl", "space_group": "Fm-3m", "property": "optical response and colour of a metal", "method": {"name": "r²SCAN", "program": "dft", "known_error": "In our tests on 21 metals, its reflectance near 633 nm missed the measured one by 4 percentage points in the median, but by 19 to 28 in copper, TiN and AuAl₂, and in an earlier test by 38 in VN."}, "notes": ["The spectrum is that of independent particles, without local fields or spin–orbit coupling. The free electrons' damping isn't calculated, but taken as 0.1 eV. The transitions between bands are smeared by 0.1 eV, and their lifetimes, which would smooth peaks and dips, are left out.", "A reflectance is a flat surface's at normal incidence, and the colour is that of its mirror reflection in daylight. They and ε are means over polarisations. The film is free-standing and has that mean ε, and the sunlight is AM1.5G. The sphere is far smaller than the wavelength, and a value for a range is a mean over photon energy. The dip is the lowest clear local minimum from 390 to 750 nm, and its place is only rough.", "r²SCAN puts the filled d bands of Ag too high, so any transitions from them begin too low, in a true metal by some tenths of an eV.", "The lowest plasmon is taken as the first energy at which ε₁ rises through zero with an ε₂ under 2, or under 5 if that zero is sharp. The strongest peak of energy loss can lie far higher."], "caution": "The crystal's structure or ground state is in some doubt; see the notes after the results.", "structure": {"cell": {"a": 9.896}, "sites": [["Ag", "24d", 0, 0.25, 0.25], ["Y", "4a", 0, 0, 0], ["Cl", "4b", 0.5, 0.5, 0.5], ["O", "32f", 0.139, 0.139, 0.139]], "relaxed_in": "r²SCAN", "starting_structure": "a guess, made by putting other elements into another crystal's structure, and relaxing or resizing it with learned potentials"}, "values": {"unscreened_plasma_energy_of_free_electrons_eV": 2.25, "lowest_plasmon_eV": 3.73, "interband_onset_eV": null, "width_of_clear_window_above_plasmon_eV": 0.0, "reflectance_percent": {"450 nm": 27, "550 nm": 31, "633 nm": 24, "650 nm": 26}, "permittivity_at_633_nm": {"ε1": 3.8, "ε2": 5.1}, "dip_in_reflectance": {"wavelength_nm": 610, "reflectance_percent": 19}, "interband_ε2": {"0.5 eV": 7.6, "0.75 eV": 5.9, "1 eV": 4.2, "1.25 eV": 2.5, "1.5 eV": 3.0, "2 eV": 4.3, "3 eV": 7.6, "5 eV": 1.7}, "colour_CIELAB": {"L*": 59, "a*": -10, "b*": 0, "C*": 10}, "sunlight_absorbed_by_an_opaque_piece_percent": 70, "daylight_through_a_10_nm_film_percent": 56, "absorption_of_a_small_sphere_in_water_um2_per_um3": {"400 to 700 nm": 17, "700 to 1350 nm": 12}, "mean_interband_ε2_from_800_to_2500_nm": 4.1}, "ground_state": {"method": "r²SCAN", "program": "dft", "energy_above_hull_meV_per_atom": 0, "magnetic_order": "none"}, "notes_on_the_results": {"notes": ["The mean ε₁ first rises through zero at 1.14 eV, but with an ε₂ of 3.2 that is too damped to count as a plasmon. With such a loss a zero counts only if its width is under a fifth of its energy, and this one's width is 0.37 eV. The lowest zero that is sharp, or has little loss, is the plasmon at 3.73 eV.", "Up to 8 eV, the mean ε₂ of the transitions between bands has 5 peaks, of which the lowest in energy and the most prominent are 8.6 at 2.3 eV, 7.8 at 2.9 eV, 7.2 at 3.5 eV and 3.3 at 6.8 eV. It is already over 1 at 0.3 eV, the lowest energy that is looked at, so no onset is given. It is over 1 at the plasmon, so no clear window, in which it would stay under 1, opens there.", "Between 0.5 and 5 eV, a small sphere of it in water absorbs with its most prominent peak at 3.64 eV, where its cross-section for each volume is 66 μm² per μm³ and ε is −0.82 + 4.2i. The sphere's plasmon needs ε₁ near −3.5 and a small ε₂.", "The remaining notes are on the crystal's structure and ground state.", "By the formula's charges, there are holes on its Ag or its anions, which r²SCAN may spread too far. So the real crystal may have moments or a gap, as most other salts with such holes do in our calculations."]}, "run_times": {"this_property": ["r²SCAN single point with independent-particle optics (16 atoms, 7×7×7 k-mesh, 170 bands, k·p interpolation between the k-points): 42 s on 4 vCPUs (Intel Xeon)."]}}